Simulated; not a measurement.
{"formula": "Ca2CuFeO3S", "space_group": "P4/nmm", "property": "infrared spectrum", "method": {"name": "r²SCAN, from the harmonic vibrations at Γ and the Born charges, with those charges from Berry phases, and with the electronic permittivity in PBEsol+U (U = 3.5 eV on Fe)", "program": "dft", "known_error": "In our tests of r²SCAN on 200 measured infrared and Raman lines of 41 crystals, half of the frequencies were within 1.6% and nine in ten within 7%, soft ones worst, but no intensity was compared with a measurement; none of those tests was on a magnet."}, "notes": ["By symmetry, the optical modes are 6A1g + 2B1g + 8Eg, seen in Raman spectra alone; 6A2u + 7Eu, seen in infrared spectra alone; and B2u, seen in neither.", "Only a few kinds of bond are examined in naming a mode's motion, so it may also stretch others.", "The magnetic order has less symmetry than the atoms, and the modes are averaged over its domains, so any splitting that it causes is left out.", "The lines are at their harmonic, transverse frequencies. Stability away from Γ wasn't calculated. Intensities are areas, averaged over directions and for a mole of the formula as it's written. A relative one has the largest as 100, and is null where symmetry forbids the line. Brackets give the direction of the field that is absorbed. Only the main shares of the kinetic energy are given.", "The remaining notes are on the crystal's structure and ground state.", "r²SCAN can choose the wrong magnetic order, or give one to a crystal that really has none."], "caution": "Some of these results are doubtful; see the notes after them.", "structure": {"origin_choice": 2, "cell": {"a": 3.8, "c": 14.951}, "sites": [["Ca", "2c", 0.25, 0.25, 0.1894], ["Ca", "2c", 0.25, 0.25, 0.4137], ["Cu", "2a", 0.75, 0.25, 0], ["Fe", "2c", 0.25, 0.25, 0.6893], ["O", "2c", 0.25, 0.25, 0.5629], ["O", "4f", 0.75, 0.25, 0.2877], ["S", "2c", 0.25, 0.25, 0.9027]], "relaxed_in": "r²SCAN", "starting_structure": "a calculated one from the Materials Project"}, "values": {"infrared_active_lines": 13, "strongest_line_cm-1": 307, "its_intensity_km_per_mol": 1645, "total_intensity_km_per_mol": 6237, "highest_polar_longitudinal_frequency_cm-1": 731, "lines": [{"frequency_cm-1": 53, "symmetry": "Eu (⊥ c)", "relative_intensity": 16, "raman_active": false, "kinetic_energy": "Ca 48%, Cu 39%"}, {"frequency_cm-1": 64, "symmetry": "Eu (⊥ c)", "relative_intensity": 29, "raman_active": false, "kinetic_energy": "O 45%, Cu 28%, Ca 21%"}, {"frequency_cm-1": 66, "symmetry": "Eg", "relative_intensity": null, "raman_active": true, "kinetic_energy": "Ca 59%, Fe 23%"}, {"frequency_cm-1": 89, "symmetry": "Eg", "relative_intensity": null, "raman_active": true, "kinetic_energy": "Ca 48%, O 21%, Cu 20%"}, {"frequency_cm-1": 90, "symmetry": "B1g", "relative_intensity": null, "raman_active": true, "kinetic_energy": "Cu 100%"}, {"frequency_cm-1": 95, "symmetry": "A2u (∥ c)", "relative_intensity": 1, "raman_active": false, "kinetic_energy": "Cu 57%"}, {"frequency_cm-1": 106, "symmetry": "Eg", "relative_intensity": null, "raman_active": true, "kinetic_energy": "Cu 62%"}, {"frequency_cm-1": 141, "symmetry": "Eu (⊥ c)", "relative_intensity": 0, "raman_active": false, "kinetic_energy": "S 36%, Ca 30%, O 26%"}, {"frequency_cm-1": 142, "symmetry": "A1g", "relative_intensity": null, "raman_active": true, "kinetic_energy": "Fe 46%, O 28%, Ca 23%"}, {"frequency_cm-1": 171, "symmetry": "Eu (⊥ c)", "relative_intensity": 22, "raman_active": false, "kinetic_energy": "S 50%, Ca 30%, O 16%"}, {"frequency_cm-1": 187, "symmetry": "Eg", "relative_intensity": null, "raman_active": true, "kinetic_energy": "Ca 48%, O 25%, Fe 21%"}, {"frequency_cm-1": 188, "symmetry": "A2u (∥ c)", "relative_intensity": 24, "raman_active": false, "kinetic_energy": "S 55%, Ca 20%, Cu 17%"}, {"frequency_cm-1": 224, "symmetry": "Eu (⊥ c)", "relative_intensity": 7, "raman_active": false, "kinetic_energy": "Ca 39%, Fe 34%, O 26%"}, {"frequency_cm-1": 226, "symmetry": "A1g", "relative_intensity": null, "raman_active": true, "kinetic_energy": "Ca 64%, Fe 25%"}, {"frequency_cm-1": 234, "symmetry": "Eg", "relative_intensity": null, "raman_active": true, "kinetic_energy": "S 77%"}, {"frequency_cm-1": 237, "symmetry": "B2u", "relative_intensity": null, "raman_active": false, "kinetic_energy": "O 100%"}, {"frequency_cm-1": 238, "symmetry": "B1g", "relative_intensity": null, "raman_active": true, "kinetic_energy": "O 100%"}, {"frequency_cm-1": 241, "symmetry": "A2u (∥ c)", "relative_intensity": 13, "raman_active": false, "kinetic_energy": "Ca 64%, Fe 27%"}, {"frequency_cm-1": 253, "symmetry": "Eg", "relative_intensity": null, "raman_active": true, "kinetic_energy": "O 61%, Ca 24%"}, {"frequency_cm-1": 269, "symmetry": "A2u (∥ c)", "relative_intensity": 0, "raman_active": false, "kinetic_energy": "Ca 61%, S 21%"}, {"frequency_cm-1": 286, "symmetry": "A1g", "relative_intensity": null, "raman_active": true, "kinetic_energy": "S 51%, Ca 45%"}, {"frequency_cm-1": 307, "symmetry": "Eu (⊥ c)", "relative_intensity": 100, "raman_active": false, "kinetic_energy": "O 71%, Fe 25%"}, {"frequency_cm-1": 308, "symmetry": "Eg", "relative_intensity": null, "raman_active": true, "kinetic_energy": "O 70%, Fe 26%"}, {"frequency_cm-1": 310, "symmetry": "A1g", "relative_intensity": null, "raman_active": true, "kinetic_energy": "Ca 56%, S 38%"}, {"frequency_cm-1": 403, "symmetry": "A2u (∥ c)", "relative_intensity": 40, "raman_active": false, "kinetic_energy": "O 65%, Fe 27%"}, {"frequency_cm-1": 467, "symmetry": "A1g", "relative_intensity": null, "raman_active": true, "kinetic_energy": "O 79%"}, {"frequency_cm-1": 627, "symmetry": "Eu (⊥ c)", "relative_intensity": 78, "raman_active": false, "kinetic_energy": "O 92%", "motion": "stretches Fe–O"}, {"frequency_cm-1": 627, "symmetry": "Eg", "relative_intensity": null, "raman_active": true, "kinetic_energy": "O 93%", "motion": "stretches Fe–O"}, {"frequency_cm-1": 672, "symmetry": "A2u (∥ c)", "relative_intensity": 48, "raman_active": false, "kinetic_energy": "O 88%", "motion": "stretches Fe–O"}, {"frequency_cm-1": 672, "symmetry": "A1g", "relative_intensity": null, "raman_active": true, "kinetic_energy": "O 88%", "motion": "stretches Fe–O"}]}, "ground_state": {"method": "r²SCAN", "program": "dft", "energy_above_hull_meV_per_atom": 15, "magnetic_order": "antiferromagnetic"}, "notes_on_the_results": {"notes": ["HSE06 gave no electronic permittivity. The response to a field didn't converge with the k-points of our usual mesh, and no finer one was run. So PBEsol stood in for HSE06, with a U of 3.5 eV on Fe. In our tests PBEsol+U's value was 8 to 34% above HSE06's in seven magnets, and 81% in one with a narrow gap, so it doesn't compare well with another crystal's in HSE06.", "The Born charges, as means over directions and each element's atoms, are 2.62 for Ca, 0.72 for Cu, 3.79 for Fe, −2.59 for O and −1.98 for S. A line's dipole needn't follow from the mean Born charges, since their principal values run from 0.38 to 0.89 for Cu and from −3.82 to −1.77 for O.", "The remaining notes are on the crystal's structure and ground state.", "Without a U, the gap in r²SCAN of a compound with moments on an open d shell can be several times too narrow."]}, "run_times": {"this_property": ["r²SCAN finite-difference Γ-point phonons with their ground state, 2 runs (32 atoms, spin-polarised): 36 min (64 k-points) and 93 min (196 k-points) on 16 vCPUs (AMD EPYC).", "r²SCAN single point with Berry-phase polarisation, 21 runs (32 atoms, 147 k-points, spin-polarised): 3.8 to 11 min each on 16 vCPUs (AMD EPYC), summing to 2.6 h.", "HSE06 single point (32 atoms, 16 k-points, spin-polarised): 82 s on 16 vCPUs (AMD EPYC).", "HSE06 DFPT permittivity and Born charges with their ground state (32 atoms, 16 k-points, spin-polarised): 39 min on 32 vCPUs (AMD EPYC).", "PBEsol+U single point (32 atoms, 32 k-points, spin-polarised): 52 s on 4 vCPUs (AMD EPYC).", "PBEsol+U single point (32 atoms, 100 k-points, spin-polarised): 31 s on 16 vCPUs (AMD EPYC).", "PBEsol+U single point with band energies, 2 runs (32 atoms, 100 k-points, spin-polarised): 32 s (bands at 8 k-points) and 43 s (bands at 38 k-points) on 16 vCPUs (AMD EPYC).", "PBEsol+U DFPT permittivity and Born charges with their ground state (32 atoms, 64 k-points, 384-point k-mesh for the field's response in a reduced basis, spin-polarised): 26 min on 32 vCPUs (Intel Xeon).", "Together these used 112 vCPU-hours."]}}